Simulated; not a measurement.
{"material": "amorphous SiO₂/largely crystalline HfO₂ with an oxide layer of 50% Ba and 50% In, at 3.6×10¹⁴ cations/cm²", "family": "thinner and thicker dipole layers between amorphous silica and largely crystalline hafnia", "design": {"dopant": "Ba", "codopant": "In", "share": 50, "cations": 4}, "added_cations_1e14_per_cm2": {"Ba": 1.81, "In": 1.81}, "method": "Learned potentials made this structure. NEP89 quenched the two films, and PET-MAD relaxed them, and then, with every mass set to 25 u, melted the middle of the stack at 5000 K, held it at 3200 K for 4.5 ps, cooled it to 1400 K in 9 ps and then to 100 K, and relaxed it. r²SCAN at 500 eV (PAW, Γ point, dipole correction) then relaxed it for up to 12 steps, towards 0.12 eV/Å. Atoms tagged 0 stayed where the potentials put them, and those tagged 2 moved as one body. The undoped stacks' and crystalline oxides' values were calculated beforehand in the DFT code, with the same PAW files. A threshold shift is the vacuum step of a blank, which is the same stack with a layer of HfO₂, less this stack's. The blank's layer has as many cations as this one. What HSE06 adds to the blank is taken from a blank with eight. No cell was tested for whether bonds still join the silica to the hafnia.", "check_against_measurements": "At this dose the method failed its check. With La, Al and Y, mean shifts from the blank were 0.165 V off, where predicting no shift gives 0.166, though the three came out in the measured order. From the stack with no layer, which wasn't the check's zero, they were 0.05 V off. The measured values were interpolated or scaled from other doses, and the other elements and quantities are unchecked at this one. No measured shift was compared for Ba. No measured shift was compared for In.", "limits": "There is no silicon channel, gate metal or fixed charge, and the layer was put at the interface by hand. The potentials have no explicit long-range electrostatics. PET-MAD's energies favour large dipoles more than r²SCAN's do, so it probably exaggerates differences between layers. The slab's free faces can set its gap. The melt's height is fixed by an assumed volume for each oxide, which the added thickness mostly repeats.", "note": "This is one small glass. Its step scatters from glass to glass by 0.6 to 1.2 V, depending on the layer, so only the mean of many is a prediction. A state's shares are as the DFT code divides it among the atoms, and another division would give other shares.", "zero_of_the_shifts": "The blank only adds HfO₂ to HfO₂, which should shift nothing, yet its vacuum step lies 0.21 ± 0.05 V from that of the stack with no layer, for an unknown cause. So the zero of these shifts is unsure by about that much, and those from the blank were mostly more negative than the measured ones.", "threshold_shift_of_all_cells_V": {"mean": -0.468, "standard_error": 0.082, "cells": 128, "mean_from_the_stack_with_no_layer": -0.255}, "r2SCAN": {"vacuum_step_hafnia_less_silica_eV": -0.753, "slab_gap_eV": 3.059, "highest_filled_state_shares": {"O": 0.96, "Si": 0.03, "Hf": 0.0, "Ba": 0.01, "In": 0.0}, "lowest_empty_state_shares": {"O": 0.49, "Si": 0.02, "Hf": 0.04, "Ba": 0.01, "In": 0.43}, "threshold_shift_V": -0.914, "largest_force_left_eV_per_angstrom": 0.117, "dopants": {"Ba": {"effective_coordination_number": 5.0, "oxygen_bond_angstrom": 2.701, "share_of_its_oxygens_on_Si": 0.3, "share_of_its_oxygens_on_Hf": 0.8}, "In": {"effective_coordination_number": 4.11, "oxygen_bond_angstrom": 2.114, "share_of_its_oxygens_on_Si": 0.22, "share_of_its_oxygens_on_Hf": 0.78}}, "Si_O_Si_bridges": 44, "oxygens_on_one_Si": 8, "O_O_bonds": 0}, "structure_from_the_learned_potentials": {"cell_angstrom": [10.5, 10.5, 28.0], "elements": "O O O Si O O Si O O Si Si Si O O Si Si O Si O Si O Si Si Si O O Si O Si O O O Si Si O O Si O O Si O O Si O O O O O O O O O O Si O Si Si O O Si O O O O O O O O Si O O O O O O O Hf Hf Hf Hf Hf Hf O Hf O Hf O O O O Hf O Hf O O O Hf O O Hf O O O O O O Hf Hf O O O O Hf Hf O O O O O O O O O O Hf O O O O O Hf Hf Hf Hf O Hf O Hf O O O O O Hf O O O Ba In In O O Ba", "tags": "100100001000001110111101111100100010100001000010111100110001100001110101211222212111111212221122221122111111212121212111212221212211222212121221111111111", "positions_angstrom": [[0.919, 0.065, 12.688], [1.394, 6.51, 7.439], [8.62, 4.161, 5.182], [0.25, 6.656, 11.111], [8.257, 10.079, 8.721], [5.277, 7.773, 5.653], [3.845, 8.242, 6.221], [9.301, 0.424, 6.62], [2.16, 2.341, 11.928], [4.896, 7.31, 8.932], [1.675, 0.043, 8.807], [8.517, 4.153, 8.309], [9.757, 8.275, 7.353], [2.667, 0.768, 7.77], [8.173, 9.751, 10.331], [8.68, 1.563, 11.845], [8.608, 0.925, 13.287], [6.628, 7.547, 6.507], [4.58, 5.902, 9.669], [1.175, 1.128, 11.488], [4.548, 2.01, 12.835], [5.658, 8.344, 11.41], [4.367, 3.67, 6.224], [5.836, 9.028, 14.163], [9.608, 9.455, 11.059], [1.484, 5.655, 11.478], [7.254, 3.752, 10.622], [0.987, 8.009, 11.958], [2.022, 5.938, 6.056], [6.277, 7.185, 8.074], [7.182, 8.558, 10.855], [3.202, 4.806, 6.09], [3.911, 0.792, 6.759], [8.727, 9.536, 7.271], [6.498, 2.78, 9.56], [3.847, 7.892, 7.825], [0.008, 9.237, 12.42], [3.892, 2.138, 5.801], [4.679, 3.568, 7.813], [0.535, 7.675, 8.159], [0.061, 2.708, 6.35], [8.041, 3.047, 11.831], [7.195, 4.681, 5.852], [7.486, 8.92, 6.439], [1.434, 8.998, 8.403], [0.747, 5.16, 5.339], [6.307, 4.755, 11.424], [3.81, 9.864, 5.979], [0.054, 7.048, 9.562], [7.708, 0.685, 10.887], [5.336, 9.344, 12.617], [10.203, 1.769, 11.254], [7.202, 4.192, 7.39], [10.064, 4.243, 6.001], [4.802, 8.486, 10.05], [4.884, 5.469, 11.209], [5.148, 2.332, 8.742], [7.341, 6.294, 5.791], [0.371, 0.977, 8.606], [3.747, 2.697, 11.609], [1.971, 0.259, 10.368], [2.702, 7.331, 5.467], [9.688, 4.899, 7.452], [8.979, 2.593, 8.426], [5.714, 4.137, 5.374], [9.437, 6.373, 11.938], [4.13, 2.232, 10.074], [8.263, 4.705, 9.776], [9.943, 1.676, 7.474], [5.178, 6.867, 12.021], [5.21, 1.019, 7.755], [6.24, 0.051, 14.72], [10.014, 0.914, 22.818], [9.929, 0.771, 15.477], [0.48, 2.114, 17.662], [1.265, 3.308, 20.803], [3.018, 4.725, 21.284], [1.265, 2.062, 22.39], [8.271, 7.307, 22.394], [8.357, 5.585, 18.239], [6.517, 4.726, 21.283], [7.461, 2.736, 18.693], [0.415, 5.123, 14.536], [10.09, 0.355, 17.387], [0.86, 6.89, 18.172], [3.108, 9.041, 15.979], [1.833, 4.411, 16.924], [8.276, 8.556, 20.811], [5.001, 5.442, 17.071], [1.267, 5.835, 21.003], [10.018, 9.971, 21.297], [1.269, 8.557, 20.81], [1.304, 3.5, 18.668], [8.596, 9.435, 16.692], [10.021, 8.603, 22.773], [3.016, 8.605, 22.767], [8.266, 2.06, 22.389], [3.015, 3.357, 22.759], [4.665, 8.303, 14.963], [4.103, 3.706, 17.425], [10.016, 3.356, 22.764], [4.766, 0.587, 21.0], [10.119, 9.551, 19.092], [9.27, 6.218, 16.577], [8.471, 1.14, 18.283], [4.335, 0.047, 16.774], [4.793, 6.533, 18.628], [0.773, 6.064, 16.372], [4.768, 5.839, 20.995], [3.882, 2.82, 15.641], [6.514, 3.356, 22.754], [3.301, 4.951, 19.092], [3.015, 9.973, 21.293], [4.496, 0.676, 18.607], [3.021, 6.162, 22.812], [6.893, 7.159, 18.447], [8.269, 0.583, 21.004], [10.008, 4.624, 19.136], [2.947, 0.092, 14.629], [1.936, 7.354, 15.209], [3.016, 0.917, 22.815], [8.082, 3.883, 17.278], [1.264, 0.585, 21.006], [4.764, 3.313, 20.8], [6.516, 9.974, 21.292], [6.242, 10.193, 19.17], [6.518, 6.163, 22.811], [3.49, 7.847, 17.829], [8.272, 3.307, 20.802], [8.269, 5.836, 21.0], [8.498, 10.033, 14.745], [4.509, 1.211, 14.696], [4.765, 2.062, 22.384], [4.77, 7.309, 22.39], [10.017, 6.161, 22.816], [10.018, 4.722, 21.288], [5.614, 2.377, 17.986], [1.268, 7.308, 22.395], [3.054, 2.32, 18.541], [6.519, 8.605, 22.764], [2.982, 10.021, 19.258], [4.768, 8.561, 20.808], [6.514, 0.916, 22.813], [1.51, 8.603, 18.73], [1.354, 9.625, 17.005], [7.263, 8.312, 14.203], [9.791, 8.832, 13.785], [8.249, 5.883, 13.963], [1.572, 6.391, 13.389], [7.85, 9.036, 18.556], [3.845, 4.351, 11.741], [6.66, 4.693, 19.233], [1.13, 2.519, 14.873]]}, "structure_after_r2SCAN": {"cell_angstrom": [10.5, 10.5, 28.0], "elements": "O O O Si O O Si O O Si Si Si O O Si Si O Si O Si O Si Si Si O O Si O Si O O O Si Si O O Si O O Si O O Si O O O O O O O O O O Si O Si Si O O Si O O O O O O O O Si O O O O O O O Hf Hf Hf Hf Hf Hf O Hf O Hf O O O O Hf O Hf O O O Hf O O Hf O O O O O O Hf Hf O O O O Hf Hf O O O O O O O O O O Hf O O O O O Hf Hf Hf Hf O Hf O Hf O O O O O Hf O O O Ba In In O O Ba", "tags": "100100001000001110111101111100100010100001000010111100110001100001110101211222212111111212221122221122111111212121212111212221212211222212121221111111111", "positions_angstrom": [[0.949, 0.072, 12.676], [1.394, 6.51, 7.439], [8.62, 4.161, 5.182], [0.347, 6.662, 11.107], [8.257, 10.079, 8.721], [5.277, 7.773, 5.653], [3.845, 8.242, 6.221], [9.301, 0.424, 6.62], [2.221, 2.331, 11.939], [4.896, 7.31, 8.932], [1.675, 0.043, 8.807], [8.517, 4.153, 8.309], [9.757, 8.275, 7.353], [2.667, 0.768, 7.77], [8.199, 9.755, 10.333], [8.727, 1.594, 11.821], [8.67, 0.979, 13.269], [6.628, 7.547, 6.507], [4.578, 5.908, 9.671], [1.217, 1.139, 11.49], [4.645, 2.04, 12.81], [5.681, 8.353, 11.413], [4.367, 3.67, 6.224], [5.903, 9.092, 14.156], [9.645, 9.456, 11.031], [1.627, 5.714, 11.467], [7.262, 3.772, 10.615], [1.051, 8.041, 11.929], [2.022, 5.938, 6.056], [6.277, 7.185, 8.074], [7.21, 8.567, 10.864], [3.202, 4.806, 6.09], [3.911, 0.792, 6.759], [8.727, 9.536, 7.271], [6.5, 2.792, 9.559], [3.847, 7.892, 7.825], [0.049, 9.244, 12.391], [3.892, 2.138, 5.801], [4.679, 3.568, 7.813], [0.535, 7.675, 8.159], [0.061, 2.708, 6.35], [8.072, 3.069, 11.804], [7.195, 4.681, 5.852], [7.486, 8.92, 6.439], [1.434, 8.998, 8.403], [0.747, 5.16, 5.339], [6.33, 4.788, 11.409], [3.81, 9.864, 5.979], [0.094, 7.035, 9.562], [7.755, 0.696, 10.882], [5.376, 9.365, 12.612], [10.254, 1.795, 11.24], [7.202, 4.192, 7.39], [10.064, 4.243, 6.001], [4.832, 8.491, 10.046], [4.898, 5.483, 11.21], [5.148, 2.332, 8.742], [7.341, 6.294, 5.791], [0.371, 0.977, 8.606], [3.798, 2.7, 11.607], [1.989, 0.265, 10.359], [2.702, 7.331, 5.467], [9.688, 4.899, 7.452], [8.979, 2.593, 8.426], [5.714, 4.137, 5.374], [9.558, 6.347, 11.945], [4.136, 2.231, 10.063], [8.267, 4.723, 9.764], [9.943, 1.676, 7.474], [5.181, 6.883, 12.02], [5.21, 1.019, 7.755], [6.328, 0.117, 14.691], [10.091, 1.126, 22.78], [9.994, 0.862, 15.43], [0.55, 2.274, 17.621], [1.342, 3.52, 20.764], [3.094, 4.937, 21.245], [1.342, 2.274, 22.352], [8.348, 7.519, 22.355], [8.437, 5.752, 18.196], [6.594, 4.938, 21.245], [7.508, 2.902, 18.663], [0.524, 5.227, 14.539], [10.144, 0.517, 17.349], [0.963, 7.062, 18.134], [3.166, 9.184, 15.953], [1.945, 4.552, 16.9], [8.353, 8.768, 20.773], [5.065, 5.608, 17.009], [1.344, 6.047, 20.965], [10.095, 10.183, 21.258], [1.345, 8.769, 20.772], [1.381, 3.647, 18.637], [8.672, 9.556, 16.676], [10.098, 8.815, 22.734], [3.093, 8.817, 22.728], [8.343, 2.272, 22.35], [3.091, 3.57, 22.72], [4.733, 8.405, 14.987], [4.158, 3.88, 17.351], [10.092, 3.568, 22.725], [4.842, 0.799, 20.961], [10.2, 9.744, 19.063], [9.369, 6.362, 16.536], [8.523, 1.321, 18.221], [4.407, 0.212, 16.725], [4.876, 6.68, 18.58], [0.872, 6.209, 16.357], [4.845, 6.051, 20.957], [3.976, 2.958, 15.575], [6.591, 3.568, 22.716], [3.401, 5.141, 19.051], [3.091, 10.185, 21.254], [4.568, 0.862, 18.557], [3.098, 6.374, 22.773], [6.972, 7.332, 18.401], [8.345, 0.795, 20.966], [10.091, 4.818, 19.089], [3.028, 0.219, 14.588], [2.013, 7.488, 15.182], [3.093, 1.129, 22.776], [8.147, 4.044, 17.25], [1.341, 0.797, 20.967], [4.84, 3.525, 20.762], [6.593, 10.186, 21.254], [6.321, 10.409, 19.128], [6.595, 6.375, 22.772], [3.567, 8.022, 17.809], [8.349, 3.52, 20.764], [8.346, 6.048, 20.961], [8.563, 10.094, 14.721], [4.602, 1.307, 14.701], [4.842, 2.275, 22.346], [4.846, 7.521, 22.352], [10.094, 6.373, 22.778], [10.095, 4.935, 21.25], [5.674, 2.56, 17.92], [1.345, 7.52, 22.356], [3.131, 2.5, 18.508], [6.596, 8.817, 22.725], [3.053, 10.216, 19.215], [4.844, 8.773, 20.769], [6.591, 1.128, 22.774], [1.589, 8.786, 18.698], [1.425, 9.798, 16.972], [7.319, 8.363, 14.188], [9.829, 8.85, 13.758], [8.342, 5.97, 13.989], [1.702, 6.451, 13.379], [7.907, 9.214, 18.534], [3.882, 4.349, 11.742], [6.725, 4.883, 19.19], [1.206, 2.626, 14.854]]}, "run_times": ["melt and quench of 2 cells with the learned potential PET-MAD, 64 runs (153 atoms): 2,117 to 4,718 s each on 4 vCPUs (AMD EPYC, Intel Xeon).", "r²SCAN relaxation, 128 runs (153 atoms): 93 to 873 s each on 16 vCPUs (AMD EPYC, Intel Xeon).", "HSE06 single point, 4 runs (153 atoms): 339 to 853 s each on 16 vCPUs (AMD EPYC, Intel Xeon)."]}